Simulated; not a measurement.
{"title": "The residual resistivity of CoSi (B20) with C between the sites, 3.1 for each 100 of all its sites", "composition, at.%": {"Co": 48.5, "Si": 48.5, "C": 3.0}, "the perfect crystal": "CoSi (B20), P2_13 (198)", "series": ["The residual resistivity of CoSi (B20) with C between the sites", "The residual resistivity of CoSi (B20) with defects, about 3 for each 100 of all the crystal's sites", "The residual resistivity of conductors with C between the sites, about 3 for each 100 of all the crystal's sites"], "method": "The Kubo–Greenwood formula, summed by our own script on the levels and velocities of plane-wave PAW DFT in VASP 6.6.1, in PBEsol, r²SCAN and LDA, all on structures that PBEsol relaxed at 520 eV on 2×2×2 k-points. Each method has one self-consistent run on each cell, on 8 other inequivalent k-points, at 400 eV, with a Gaussian smearing of 0.1 eV and the PBE PAW datasets C, Si and Co. The moments are collinear and began parallel, but were free to turn over, and no other magnetic order was tried. Each spin's resistivity is fitted alone, and the two are combined in parallel, as if no spin flipped. PBEsol comes first, since r²SCAN tends to overestimate metals' moments. Since weak moments are easily lost, each run's charge first settled without spin, and moments of 0.8 μB on each Co then had 20 steps of plain mixing, before Pulay's. The atoms' relaxation lacked that care, and may have had smaller moments or none. The perfect crystal was run without spin. A periodic cell conducts perfectly by itself, so each one's conductivity, as a mean over directions, was summed with an added scattering rate η of 0.1 to 0.5 eV (a Lorentzian's half width), and fitted to 1/(ρ + aη) + cη. The result is the cells' mean ρ, and the extrapolation is our own. The atoms are at rest, so it leaves out phonons, as well as grain boundaries, surfaces, spin–orbit coupling and localisation beyond the cell.", "structures found by": "Three supercells of different shapes each had 96 Co and 96 Si sites. In each, 6 C atoms were put at random, but at least 2.45 Å apart, on images of one place. That place is the lowest that the learned potential PET-MAD found for a lone one, by relaxing it from 8 holes and points between neighbours. Each cell was shaken and relaxed on PET-MAD, and PBEsol then relaxed its atoms and its cell. The disorder is frozen in, and wasn't annealed. We didn't calculate whether the crystal would hold so much, or would hold it in this form, so a real film may instead have other defects, clusters or a second phase.", "our tests": "We compared about 680 of our results with about 3 defects for each 100 sites, in PBEsol, with the dilute limit by another method and program, which they needn't match exactly. In hosts with ample carriers, about 530 defects with no spin gave a median of 0.99 times that limit, with four fifths between 0.78 and 1.22 times, and all between 0.3 and 2.5. Another 70 weak scatterers, whose limit is under 5 µΩ·cm, gave 0.8 to 2.3 times, and 34 that were run with spin 0.2 to 1.9. In semimetals and other hosts with few carriers, 46 gave 0.1 to 3.3 times. That leaves out the cases that we call unresolved and ten whose guests lay in another place, and no larger amount was compared. The functionals share these errors, so their spread is no bound on them.", "lab check": "This method narrowly passed its lab check on crystals. r²SCAN (or PBEsol, for three with moments) was off by a factor of 1.32 on average, where our limit for passing is 1.35, against the measured residual resistivities of 21 crystals with 2 to 26% of vacancies or solutes. It gave 0.6 to 1.3 times the measured value, but 3.5 times for one nitride whose perfect crystal is unstable. It put in the right order all ten pairs that differ only in amount, and whose measured values differ by over 20%. None had interstitials or exchanged atoms, and none was of NiAl, TiN, Ru, Mo, Rh or Ir.", "doubts": ["Its moments began parallel, and its electrons' spins never flip. Unaligned moments or spin–orbit coupling could raise the value. r²SCAN tends to overestimate metals' moments.", "Some of these results are doubtful; see the notes after them."], "results": {"PBEsol": {"the residual resistivity, in µΩ·cm": 399, "the same from each cell alone, µΩ·cm": [366, 474, 357], "the same from η of 0.2 to 0.6 eV, µΩ·cm": 397, "the same for each spin alone, along the starting moments and against them, as a mean over the cells with spin, µΩ·cm": [800, 800], "the same for the perfect crystal, which should give zero, µΩ·cm": 312.3, "states at the Fermi level, per eV and atom": 0.28, "the perfect crystal's states there": 0.16, "mean and largest size of an atom's moment, μB": [0.0, 0.0], "each cell's net moment and the sum of its atoms' moments' sizes, μB": [[0.0, 0.0], [0.0, 0.0], [0.0, 0.0]]}, "r²SCAN": {"the residual resistivity, in µΩ·cm": 428, "the same from each cell alone, µΩ·cm": [403, 497, 384], "the same from η of 0.2 to 0.6 eV, µΩ·cm": 423, "the same for each spin alone, along the starting moments and against them, as a mean over the cells with spin, µΩ·cm": [840, 870], "the same for the perfect crystal, which should give zero, µΩ·cm": 372.7, "states at the Fermi level, per eV and atom": 0.25, "the perfect crystal's states there": 0.15, "mean and largest size of an atom's moment, μB": [0.01, 0.5], "each cell's net moment and the sum of its atoms' moments' sizes, μB": [[2.3, 3.9], [1.5, 2.7], [1.0, 1.6]]}, "LDA": {"the residual resistivity, in µΩ·cm": 395, "the same from each cell alone, µΩ·cm": [362, 471, 352], "the same from η of 0.2 to 0.6 eV, µΩ·cm": 393, "the same for each spin alone, along the starting moments and against them, as a mean over the cells with spin, µΩ·cm": [790, 790], "the same for the perfect crystal, which should give zero, µΩ·cm": 291.0, "states at the Fermi level, per eV and atom": 0.28, "the perfect crystal's states there": 0.17, "mean and largest size of an atom's moment, μB": [0.0, 0.0], "each cell's net moment and the sum of its atoms' moments' sizes, μB": [[0.0, 0.0], [0.0, 0.0], [0.0, 0.0]]}}, "the methods' range, as % of their mean": 8, "the resistivity over the number of defects for each 100 of all the sites, µΩ·cm": {"PBEsol": 130, "r²SCAN": 140, "LDA": 130}, "each element's rough share of the states at the Fermi level within the atoms' spheres, in PBEsol, %": {"Co": 91, "Si": 6, "C": 2}, "the relaxed cells, in PBEsol": {"density, g/cm³": 6.74, "the perfect crystal's density, g/cm³": 6.85, "swelling over the perfect crystal with as many sites, % by volume (unsure by 0.5 points or more)": 2.5, "a guest's mean number of host atoms within 1.25 times its distance from the second nearest": {"Si": 3.1, "Co": 3.1}, "the largest principal strain of any cell against the perfect crystal, at equal volumes, % (unsure by up to 2 points)": 0.7, "rms move of the atoms from their sites, Å": 0.1, "shortest and typical distance from an atom of the first element to the nearest of the second, Å": {"C–C": [2.43, 2.75], "C–Co": [1.82, 1.87], "C–Si": [1.84, 1.88], "Co–Co": [2.41, 2.67], "Co–Si": [2.19, 2.3], "Si–Si": [2.53, 2.68]}}, "the first cell": {"vectors, Å": [[-0.009, -8.845, -8.782], [0.059, -8.904, 8.841], [-13.29, 0.037, -0.051]], "atoms, Å": [["C", -8.8, -11.08, 0.02], ["C", -1.96, -13.15, 4.26], ["C", -11.07, -15.47, -1.96], ["C", -0.13, -11.51, 4.67], ["C", -13.15, -2.03, -0.29], ["C", -13.18, -15.42, -0.01], ["Si", -5.14, -9.53, 3.7], ["Si", -5.93, -12.6, 1.52], ["Si", -8.11, -11.77, 2.95], ["Si", -7.22, -10.23, 0.66], ["Si", -5.09, -5.11, -0.71], ["Si", -5.9, -8.13, -2.91], ["Si", -8.09, -7.31, -1.52], ["Si", -7.3, -5.94, -3.73], ["Si", -5.11, -5.11, 3.7], ["Si", -5.93, -8.11, 1.52], ["Si", -8.16, -7.33, 2.91], ["Si", -7.29, -5.93, 0.69], ["Si", -5.11, -13.98, -0.67], ["Si", -5.94, -8.16, 5.92], ["Si", -8.06, -7.37, 7.3], ["Si", -7.31, -5.95, 5.09], ["Si", -5.14, -0.68, -0.71], ["Si", -5.93, -3.72, -2.91], ["Si", -8.1, -2.9, -1.54], ["Si", -7.3, -10.39, 5.1], ["Si", -5.11, -9.55, -5.1], ["Si", -5.92, -3.73, 1.49], ["Si", -8.12, -2.92, 2.87], ["Si", -7.29, -1.53, 0.67], ["Si", -5.08, -9.52, -0.72], ["Si", -5.9, -12.59, -2.89], ["Si", -8.0, -11.72, -1.61], ["Si", -7.29, -10.34, -3.75], ["Si", -5.17, -5.1, -5.1], ["Si", -5.94, -8.15, -7.29], ["Si", -8.13, -7.32, -5.93], ["Si", -7.28, -14.85, 0.73], ["Si", -0.72, -9.41, 3.63], ["Si", -1.54, -12.57, 1.51], ["Si", -3.84, -11.73, 2.81], ["Si", -2.91, -10.35, 0.69], ["Si", -0.65, -5.19, -0.66], ["Si", -1.5, -8.22, -2.86], ["Si", -3.72, -7.33, -1.51], ["Si", -2.89, -6.03, -3.66], ["Si", -0.69, -5.1, 3.69], ["Si", -1.53, -8.13, 1.5], ["Si", -3.75, -7.29, 2.88], ["Si", -2.9, -5.94, 0.67], ["Si", -0.66, -13.87, -0.77], ["Si", -1.6, -8.1, 5.85], ["Si", -3.77, -16.16, -1.49], ["Si", -2.92, -5.93, 5.08], ["Si", -0.82, -9.46, 8.06], ["Si", -1.28, -3.78, -2.87], ["Si", -3.72, -2.9, -1.58], ["Si", -3.0, -10.28, 5.07], ["Si", -0.68, -9.58, -5.08], ["Si", -1.54, -3.76, 1.52], ["Si", -3.72, -2.91, 2.87], ["Si", -2.96, -1.53, 0.64], ["Si", -0.69, -9.54, -0.66], ["Si", -1.53, -12.57, -2.9], ["Si", -3.71, -11.76, -1.51], ["Si", -2.9, -10.38, -3.71], ["Si", -0.55, -5.36, -4.94], ["Si", -1.58, -8.18, -7.25], ["Si", -3.75, -7.34, -5.92], ["Si", -2.94, -14.8, 0.71], ["Si", -9.52, -9.56, 3.75], ["Si", -10.37, -12.62, 1.63], ["Si", -12.55, -11.74, 2.93], ["Si", -11.8, -10.33, 0.7], ["Si", -9.46, -5.16, -0.67], ["Si", -10.33, -8.17, -2.92], ["Si", -12.54, -7.37, -1.5], ["Si", -11.66, -6.08, -3.66], ["Si", -9.53, -5.12, 3.71], ["Si", -10.35, -8.15, 1.52], ["Si", -12.56, -7.29, 2.84], ["Si", -11.73, -5.95, 0.69], ["Si", -9.48, -13.98, -0.63], ["Si", -10.37, -8.27, 5.9], ["Si", -12.65, -7.5, 7.15], ["Si", -11.82, -5.93, 5.04], ["Si", -9.49, -0.72, -0.73], ["Si", -10.22, -3.8, -2.87], ["Si", -12.3, -3.05, -1.63], ["Si", -11.79, -10.41, 5.05], ["Si", -9.51, -9.54, -5.11], ["Si", -10.31, -3.75, 1.51], ["Si", -12.58, -11.73, -5.91], ["Si", -11.57, -1.48, 0.72], ["Si", -9.49, -9.45, -0.79], ["Si", -10.34, -12.49, -2.92], ["Si", -12.62, -11.65, -1.52], ["Si", -11.75, -10.37, -3.73], ["Si", -9.54, -5.11, -5.09], ["Si", -10.31, -8.15, -7.24], ["Si", -12.57, -7.34, -5.92], ["Si", -11.6, -14.69, 0.7], ["Co", -8.17, -12.69, 0.75], ["Co", -7.29, -9.5, 2.84], ["Co", -5.1, -10.38, 1.52], ["Co", -5.96, -11.72, 3.78], ["Co", -8.18, -8.19, -3.79], ["Co", -7.24, -5.07, -1.57], ["Co", -5.04, -5.97, -2.87], ["Co", -5.95, -7.26, -0.65], ["Co", -8.19, -8.15, 0.65], ["Co", -7.27, -5.08, 2.84], ["Co", -5.05, -5.96, 1.54], ["Co", -6.0, -7.28, 3.76], ["Co", -8.2, -8.22, 5.08], ["Co", -7.28, -13.91, -1.53], ["Co", -5.08, -14.83, -2.83], ["Co", -5.95, -16.15, -0.61], ["Co", -8.16, -3.78, -3.78], ["Co", -7.21, -9.55, 7.25], ["Co", -5.05, -10.46, 5.96], ["Co", -5.96, -2.86, -0.67], ["Co", -8.14, -3.79, 0.64], ["Co", -7.26, -9.49, -5.97], ["Co", -5.06, -1.58, 1.54], ["Co", -5.98, -11.71, -5.04], ["Co", -8.19, -12.62, -3.76], ["Co", -7.2, -9.43, -1.62], ["Co", -5.04, -10.42, -2.85], ["Co", -5.93, -11.71, -0.64], ["Co", -8.17, -8.21, -8.14], ["Co", -7.23, -13.95, 2.86], ["Co", -5.04, -14.88, 1.59], ["Co", -5.98, -7.28, -5.06], ["Co", -3.78, -12.63, 0.64], ["Co", -2.92, -9.42, 2.78], ["Co", -0.64, -10.4, 1.56], ["Co", -1.75, -11.44, 3.6], ["Co", -3.76, -8.22, -3.76], ["Co", -2.81, -5.06, -1.58], ["Co", -0.57, -6.13, -2.75], ["Co", -1.56, -7.31, -0.63], ["Co", -3.79, -8.18, 0.63], ["Co", -2.87, -5.06, 2.83], ["Co", -0.62, -5.98, 1.56], ["Co", -1.58, -7.24, 3.72], ["Co", -3.83, -8.15, 5.04], ["Co", -2.84, -13.92, -1.53], ["Co", -0.69, -5.98, 5.92], ["Co", -1.6, -16.14, -0.6], ["Co", -3.68, -12.68, 4.98], ["Co", -2.89, -9.48, 7.26], ["Co", -0.86, -10.27, 5.9], ["Co", -1.53, -2.91, -0.73], ["Co", -3.75, -3.76, 0.6], ["Co", -2.86, -9.52, -5.96], ["Co", -0.66, -1.58, 1.48], ["Co", -1.55, -11.71, -5.05], ["Co", -3.77, -12.62, -3.75], ["Co", -2.85, -9.51, -1.55], ["Co", -0.65, -10.43, -2.83], ["Co", -1.55, -11.71, -0.62], ["Co", -3.75, -17.08, 0.67], ["Co", -2.91, -13.95, 2.85], ["Co", -0.72, -14.89, 1.66], ["Co", -1.57, -7.37, -5.02], ["Co", -12.65, -12.58, 0.69], ["Co", -11.68, -9.48, 2.84], ["Co", -9.54, -10.45, 1.62], ["Co", -10.36, -11.76, 3.81], ["Co", -12.61, -8.23, -3.78], ["Co", -11.61, -5.18, -1.51], ["Co", -9.43, -6.03, -2.84], ["Co", -10.36, -7.3, -0.63], ["Co", -12.62, -8.19, 0.64], ["Co", -11.69, -5.05, 2.81], ["Co", -9.47, -6.0, 1.57], ["Co", -10.42, -7.28, 3.77], ["Co", -12.66, -8.22, 4.97], ["Co", -11.61, -13.69, -1.59], ["Co", -9.5, -14.8, -2.8], ["Co", -10.18, -16.27, -0.53], ["Co", -12.38, -4.0, -3.63], ["Co", -11.77, -9.67, 7.27], ["Co", -9.46, -10.47, 5.98], ["Co", -10.26, -2.91, -0.64], ["Co", -12.61, -3.73, 0.63], ["Co", -11.7, -9.51, -5.98], ["Co", -9.43, -1.58, 1.55], ["Co", -10.4, -11.69, -5.06], ["Co", -12.64, -12.61, -3.78], ["Co", -11.67, -9.49, -1.56], ["Co", -9.46, -10.4, -2.89], ["Co", -10.46, -11.69, -0.54], ["Co", -12.59, -8.16, -8.11], ["Co", -11.71, -13.96, 2.89], ["Co", -9.45, -14.85, 1.58], ["Co", -10.38, -7.29, -5.07]]}, "notes_on_the_results": {"doubts": ["The perfect crystal should give zero, but gives 310 µΩ·cm in PBEsol, 370 µΩ·cm in r²SCAN and 290 µΩ·cm in LDA, as the fit can take low transitions between a crystal's own bands for scattering. So the method may not resolve this value, which could be much too high.", "The perfect crystal has few or slow carriers, which so few k-points sample poorly, so with few or weak defects the value may be off severalfold."]}, "run_times": ["relaxations with the learned potential PET-MAD, and not DFT, 5 runs (57 to 198 atoms): 34 to 82 s each on 4 vCPUs (AMD EPYC).", "PBEsol test for moments, in VASP, 4 runs (192 to 198 atoms): 1,492 to 2,280 s each on 32 vCPUs (AMD EPYC).", "PBEsol relaxation, in VASP, 8 runs (192 to 198 atoms): 411 to 8,243 s each on 32 vCPUs (AMD EPYC, Intel Xeon).", "r²SCAN single point with optical matrix elements, in VASP, 6 runs (192 to 198 atoms): 1,441 to 12,713 s each on 32 vCPUs (AMD EPYC, Intel Xeon).", "PBEsol single point with optical matrix elements, in VASP, 6 runs (192 to 198 atoms): 1,118 to 6,365 s each on 32 vCPUs (AMD EPYC, Intel Xeon).", "LDA single point with optical matrix elements, in VASP, 6 runs (192 to 198 atoms): 1,135 to 6,625 s each on 32 vCPUs (AMD EPYC, Intel Xeon)."]}